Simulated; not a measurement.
{"formula": "C16H18Cs2N4O12V2", "space_group": "P-1", "property": "spin–orbit splittings at the band edges", "method": {"name": "r²SCAN with spin–orbit coupling", "program": "dft", "known_error": "In our tests on 11 semiconductors with no atom heavier than tellurium, r²SCAN's split-off energies were typically 5% under the measured ones (in Carrier and Wei, arXiv:cond-mat/0403409), while its gaps are usually too narrow, and its spin splittings have had only one test against measurement (Sakano et al., arXiv:1205.3005)."}, "notes": ["The bands, and so the gap, were made self-consistent with spin–orbit coupling, with no atom moved.", "The crystal has an inversion, which with time reversal keeps every level twofold, so no band's spins are split.", "Coordinates of k are in the reciprocal axes of the conventional cell.", "The remaining notes are on the crystal's structure and ground state.", "The gap in r²SCAN+rVV10 is typically 20 to 30% too narrow, by our tests."], "structure": {"cell": {"a": 7.274, "b": 9.135, "c": 10.019, "alpha": 65.08, "beta": 82.89, "gamma": 76.58}, "sites": [["Cs", "2i", 0.1939, 0.2226, 0.4532], ["V", "2i", 0.2865, 0.7496, 0.7323], ["C", "2i", 0.071, 0.5525, 0.965], ["C", "2i", 0.1818, 0.098, 0.0117], ["C", "2i", 0.1894, 0.9941, 0.1616], ["C", "2i", 0.3146, 0.1957, 0.9489], ["C", "2i", 0.3272, 0.9892, 0.2481], ["C", "2i", 0.4125, 0.7016, 0.0353], ["C", "2i", 0.4529, 0.1964, 0.0348], ["C", "2i", 0.4582, 0.0926, 0.1874], ["O", "2i", 0.0455, 0.6284, 0.3076], ["O", "2i", 0.089, 0.6164, 0.8233], ["O", "2i", 0.155, 0.8706, 0.5922], ["O", "2i", 0.2661, 0.4882, 0.5531], ["O", "2i", 0.4148, 0.9112, 0.7267], ["O", "2i", 0.451, 0.6219, 0.6867], ["N", "2i", 0.1708, 0.5768, 0.0509], ["N", "2i", 0.2922, 0.6777, 0.9643], ["H", "2i", 0.0698, 0.4171, 0.6552], ["H", "2i", 0.0866, 0.6047, 0.2201], ["H", "2i", 0.0736, 0.1029, 0.9442], ["H", "2i", 0.0888, 0.9136, 0.2121], ["H", "2i", 0.2189, 0.5588, 0.4545], ["H", "2i", 0.313, 0.2755, 0.8323], ["H", "2i", 0.3425, 0.5452, 0.581], ["H", "2i", 0.3322, 0.9082, 0.3645], ["H", "2i", 0.4128, 0.6362, 0.1548]], "relaxed_in": "r²SCAN+rVV10", "starting_structure": "a measured one from the Crystallography Open Database"}, "values": {"r²SCAN_gap_without_the_coupling_eV": 1.81, "r²SCAN_gap_with_the_coupling_eV": 1.81, "valence_top_at": "near k = (0.38, 0.21, 0.33)", "conduction_bottom_at": "zone-boundary point k = (0, 0.5, 0.5)", "valence_spin_splitting_meV": 0, "valence_spin_splitting_coefficient_α_eV_Å": 0, "conduction_spin_splitting_meV": 0, "conduction_spin_splitting_coefficient_α_eV_Å": 0}, "ground_state": {"method": "r²SCAN+rVV10", "program": "dft", "energy_above_hull_meV_per_atom": 184, "magnetic_order": "none"}, "notes_on_the_results": {"notes": ["Without the coupling, neither edge is a threefold level that lies clear of the other bands, so no split-off energy is given."]}, "run_times": {"this_property": ["r²SCAN single point, 2 runs (54 atoms): 12 s (24 k-points) and 22 s (72 k-points) on 16 vCPUs (AMD EPYC).", "r²SCAN single point with band energies, 3 runs (54 atoms, 24 k-points): from 18 s (bands at 15 k-points) to 32 s (bands at 77 k-points) on 16 vCPUs (AMD EPYC), summing to 77 s.", "r²SCAN+SOC single point with band energies (54 atoms, 24 k-points, with a search for the band edges over many further k-points): 51 s on 16 vCPUs (AMD EPYC).", "Together these used 43 vCPU-minutes."]}}